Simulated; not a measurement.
{"molecule": "B2Br4", "what": "The cross section and rate for the ionisation of diboron tetrabromide by electrons, with its polarisability, in the gas", "formula": "B2Br4", "smiles": "BrB(Br)B(Br)Br", "about": "Each species is calculated as one molecule in vacuum, in its lowest form found. Molecules are chosen to fill series, and some have never been made.", "series": ["The ions of the diboron compounds B2X4, in the gas"], "method": {"structure": "The lowest form found of the neutral, a singlet, from starts that the learned potential OrbMol-v2 proposed. It was relaxed in ωB97X-D3(BJ), in PySCF.", "cross_section": "The binary-encounter-Bethe (BEB) model of Kim and Rudd (Phys. Rev. A 50, 3954), a formula with no fitted constant, on the binding and kinetic energies of Hartree–Fock orbitals from PySCF 2.15.1. Those are in def2-TZVP. The level with the largest share (94%) of the orbital that ωB97X-D3(BJ)'s ion lacks is moved to ωB97M-V's vertical ionisation energy, as is any that lies above that, and the others keep Hartree–Fock's energies, which are often too deep. The rates depend strongly on those levels, so they're rougher than the peak. It's the total over all the ions that a collision gives, but leaves out excitation followed by autoionisation. Orbitals of like energies are listed together. Atoms beyond Ne have that basis uncontracted, and SBKJC core potentials, after Huo and Kim (Chem. Phys. Lett. 319, 576). Ionisation from those cores is left out.", "on_G₀W₀'s_levels": "The same sum, on ωB97X-D3(BJ)'s orbitals in that basis, with their binding energies from PySCF's G₀W₀ (density-fitted, by analytic continuation), and with no level moved. Each estimates a band of the photoelectron spectrum, without spin–orbit coupling, though beyond about 20 eV a real band often breaks up into satellites. Levels that DFT puts deeper than 40 eV only keep DFT's energies, and are marked so. A level's make-up is Löwdin's, in the free atoms' orbitals.", "dipole_and_polarisability": "ωB97M-V without its VV10 term, in PySCF, with all electrons in x2c-TZVPPall and diffuse functions. The polarisability is the electronic part alone, from the dipole in small static fields."}, "checks_against_measurements": ["On 13 measured peak cross sections of main-group molecules (etchants, CO2 and halides of Si, Ga, Ge and Sn), BEB on Hartree–Fock's levels is off by a mean of 1.54 Å² (20.6%), and it misses the limits that were set beforehand (20% in values, 50% in their differences, and 85% of those with the right sign). Its mean signed error is -9.8%, and its largest is 3.71 Å². Its differences between related molecules are 38% off, and 10 of the 11 that are clearly not zero have the right sign. On those 13, BEB on G₀W₀'s levels is off by 22.7%, and misses the limits too. On 7 more (alcohols, oxides of nitrogen and C2H2), which are too few to judge, the two are off by 12.5% and 20.6%, or 16.1% and 19.5% with a rough value for SiMe4.", "The rates, and the cross sections away from the peak, aren't checked.", "On 240 measured photoelectron bands up to 20 eV, of 50 small closed-shell molecules with no metal (matched in order), G₀W₀ is off by a mean of 0.24 eV (1.6%) and at most 1.0 eV, which passes the limit of 3% that was set beforehand. On 58 measured first bands of closed shells, many with heavy atoms, G₀W₀ is off by a mean of 0.15 eV (1.3%) and at most 0.5 eV, which passes the limit of 3% that was set beforehand. Radicals' aren't checked.", "On 16 measured polarisabilities (of hydrides, halides, three metallocenes and OsO4), ωB97M-V is off by a mean of 0.31 Å³ (3.6%), which passes the limit of 6% that was set beforehand, as do its trends. Its mean signed error is -2.2%, and its largest is 0.93 Å³. Its differences between related molecules are 11% off, and 23 of the 23 that are clearly not zero have the right sign."], "vertical_ionisation_energy_eV": {"ωB97M-V": 10.08, "PBE0-D3(BJ)": 9.71, "r²SCAN-D4": 9.46, "B2GP-PLYP-D3(BJ)": 9.91, "CCSD(T)": 10.12}, "Hartree–Fock_orbitals_[binding_eV,kinetic_eV,electrons]": [[10.9, 23.5, 2, "moved to the ionisation energy"], [11.5, 19.4, 6], [11.9, 18.0, 2], [12.5, 18.1, 2], [12.9, 17.2, 4], [14.7, 19.8, 4], [15.1, 19.4, 2], [17.0, 22.7, 2], [20.1, 25.9, 2], [28.7, 14.0, 4], [29.7, 14.2, 4], [210.1, 296.9, 4]], "BEB_cross_section_Å²": {"12 eV": 0.477, "15 eV": 3.03, "20 eV": 7.8, "30 eV": 13.6, "50 eV": 17.8, "70 eV": 18.2, "100 eV": 17.2, "200 eV": 12.9, "500 eV": 7.27, "1000 eV": 4.33}, "its_peak": {"eV": 64, "Å²": 18.3}, "BEB_rate_coefficient_for_Maxwellian_electrons_m³_per_s": {"kT = 2 eV": {"value": 4.3e-16, "with_the_methods'_highest_and_lowest_ionisation_energies": [4.2e-16, 4.9e-16]}, "kT = 3 eV": {"value": 3.9e-15, "with_the_methods'_highest_and_lowest_ionisation_energies": [3.9e-15, 4.2e-15]}, "kT = 5 eV": {"value": 2.7e-14, "with_the_methods'_highest_and_lowest_ionisation_energies": [2.7e-14, 2.8e-14]}, "kT = 10 eV": {"value": 1.4e-13, "with_the_methods'_highest_and_lowest_ionisation_energies": [1.4e-13, 1.4e-13]}}, "on_G₀W₀'s_levels": {"G₀W₀_levels_[binding_eV,kinetic_eV,electrons,make-up]": [[10.2, 24.2, 2, "82% Br 4p"], [11.0, 19.6, 6, "100% Br 4p"], [11.3, 18.2, 2, "100% Br 4p"], [11.8, 18.3, 2, "96% Br 4p"], [12.3, 17.7, 4, "81% Br 4p"], [13.9, 19.7, 6, "65% Br 4p, 26% B 2p"], [15.8, 23.4, 2, "62% Br 4p"], [17.9, 26.4, 2, "37% B 2s, 28% Br 4p"], [24.5, 14.3, 4, "80% Br 4s, 20% B 2p"], [25.3, 14.5, 4, "75% Br 4s"], [189.3, 296.4, 4, "99% B 1s", "DFT's"]], "BEB_cross_section_Å²": {"12 eV": 0.795, "15 eV": 3.99, "20 eV": 9.25, "30 eV": 15.6, "50 eV": 19.9, "70 eV": 20.2, "100 eV": 18.9, "200 eV": 14.1, "500 eV": 7.87, "1000 eV": 4.67}, "its_peak": {"eV": 62, "Å²": 20.3}, "BEB_rate_coefficient_for_Maxwellian_electrons_m³_per_s": {"kT = 2 eV": 5.6e-16, "kT = 3 eV": 4.9e-15, "kT = 5 eV": 3.2e-14, "kT = 10 eV": 1.6e-13}, "agreement": "Its first level, at 10.25 eV, is 1% above ωB97M-V's vertical ionisation energy without its spin–orbit shift. Its peak is 11% above that on Hartree–Fock's levels, and its rate at kT = 3 eV is 25% above theirs."}, "in_ωB97M-V": {"dipole_moment_D": 0.0, "mean_polarisability_Å³": 16.8}, "atoms_in_ωB97X-D3(BJ)_Å": "Br 0.000 0.000 0.000; B 0.267 1.305 1.349; Br 1.679 2.560 1.202; B -0.750 1.350 2.676; Br -0.308 0.371 4.237; Br -2.338 2.382 2.610", "run_times": ["ωB97X-D3(BJ) relaxations of a neutral species, with its vibrations, and its single points in four functionals and with spin–orbit coupling, and its ions at that structure, its Hartree–Fock orbitals and its dipole in small fields, in PySCF (6 atoms): 639 s on 8 vCPUs (AMD EPYC).", "ωB97X-D3(BJ) single points of a neutral and its cation, with the neutral's Hartree–Fock orbitals and G0W0 levels, in PySCF (6 atoms): 232 s on 4 vCPUs (AMD EPYC)."]}